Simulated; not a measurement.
{"formula": "Li6CoBr8", "space_group": "Fm-3m", "property": "band gap", "method": {"name": "HSE06, without phonons or spin–orbit coupling", "program": "dft", "known_error": "In our tests on 44 magnetic insulators of 3d metals, HSE06 missed the measured gap, mostly an edge of absorption, by 0.7 eV on average, and was usually too wide."}, "notes": ["Whether the gap is direct is judged in the zone of the magnetic cell, which is twice as large as the crystal's primitive cell and folds its bands.", "Excitations within a partly filled d shell can absorb light far below this gap.", "The remaining notes are on the crystal's structure and ground state.", "r²SCAN+U can choose the wrong magnetic order, or give one to a crystal that really has none."], "values": {"band_gap_eV": 3.83, "gap_type": "direct", "least_direct_gap_eV": 3.83, "sizes_of_the_largest_moments_within_atomic_spheres_μB": {"Co": 2.69}}, "structure": {"cell": {"a": 10.934}, "sites": [["Li", "24d", 0, 0.25, 0.25], ["Co", "4a", 0, 0, 0], ["Br", "8c", 0.25, 0.25, 0.25], ["Br", "24e", 0.24, 0, 0]], "relaxed_in": "r²SCAN+U (U = 2.3 eV on Co)", "starting_structure": "a calculated one, made by putting other elements into a structure from the Materials Project or the Crystallography Open Database and relaxing it with the learned potential PET-OMat"}, "ground_state": {"method": "r²SCAN+U", "program": "dft", "energy_above_hull_meV_per_atom": 7, "band_gap_eV": 2.89, "magnetic_order": "antiferromagnetic"}, "notes_on_the_results": {"notes": ["The remaining notes are on the crystal's structure and ground state.", "The spins lie 7.7 Å or more apart and hardly couple, so they would be paramagnetic at all but the lowest temperatures."]}, "run_times": {"this_property": ["HSE06 single point with band energies (30 atoms, 12 k-points, bands at 8 k-points, spin-polarised): 48 s on 32 vCPUs (Intel Xeon)."]}}